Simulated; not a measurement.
{"formula": "MgAl2S4", "space_group": "I-4", "property": "band gap", "method": {"name": "HSE06, without phonons or spin–orbit coupling, but for the values that name the coupling", "program": "dft", "known_error": "In our tests on crystals other than halides to which it gave 4 to 6 eV, HSE06 missed 14 measured band gaps by 0.4 eV on average, nearly always too narrow, and 28 edges of absorption by as much, either way."}, "notes": ["HSE06's band edges were sought on its k-mesh, at points where the ground state's bands lie at or near their edges, and where its own levels pointed to a narrower gap. So a place that symmetry doesn't fix is usually taken from those bands, and is only rough.", "Coordinates of k are in the reciprocal axes of the conventional cell."], "structure": {"cell": {"a": 5.525, "c": 10.157}, "sites": [["Mg", "2a", 0, 0, 0], ["Al", "2b", 0, 0, 0.5], ["Al", "2c", 0, 0.5, 0.25], ["S", "8g", 0.2275, 0.242, 0.3696]], "relaxed_in": "r²SCAN", "starting_structure": "a calculated one from the Open Quantum Materials Database"}, "values": {"band_gap_eV": 4.44, "gap_type": "indirect", "valence_top_at": "near k = (0.55, 0.03, 0)", "conduction_bottom_at": "Γ", "least_direct_gap_eV": 4.52, "least_direct_gap_at": "Γ", "band_gap_with_spin_orbit_eV": 4.44}, "measured": ["Measured on MgAl2S4 (Pnma): band gap 4.14 eV (single crystal, 300 K, optical energy gap).", "Measured on MgAl2S4 (Pnma): band gap 4.33 eV (single crystal, 13 K, optical absorption).", "Measured on MgAl2S4 (Pnma): optical gap 4.33 eV (at 13 K, by optical absorption, on a single crystal)."], "ground_state": {"method": "r²SCAN", "program": "dft", "energy_above_hull_meV_per_atom": 7, "band_gap_eV": 3.84, "magnetic_order": "none"}, "notes_on_the_results": {"notes": ["Spin–orbit coupling doesn't change the gap in r²SCAN on this structure, and so is taken not to change HSE06's.", "The remaining notes are on the crystal's structure and ground state.", "The crystal lies 7 meV per atom above another structure of this formula, a measured one (COD 1536643) in space group Pnma."]}, "run_times": {"this_property": ["HSE06 single point with band energies (7 atoms, 32 k-points, bands at 3 k-points): 9 s on 16 vCPUs (AMD EPYC).", "r²SCAN+SOC single point with band energies (7 atoms, 4×4×4 k-mesh, with a search for the band edges over many further k-points): 8 s on 16 vCPUs (AMD EPYC).", "Together these used 4.5 vCPU-minutes.", "Of these, the runs added for a study of the band edges with spin–orbit coupling (methods run: r²SCAN+SOC) used 2.1 vCPU-minutes.", "A calculation may also rest on runs that weren't added for it."]}}